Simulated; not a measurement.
{"formula": "CsGd2CuSe3S", "space_group": "Cmcm", "property": "Bader charges", "method": {"name": "r²SCAN+rVV10, with Bader's analysis of the density", "program": "our DFT code", "known_error": "In our tests on over 100 crystals, our DFT code's and VASP's mean charges of an element differed by 0.01 e in the median, and by about 0.3 e at most, in perchlorates, where our DFT code's match a calculation with all the electrons."}, "notes": ["Sites are numbered by element in the order of the structure's list, and are given only where an element's atoms differ by 0.05 e or more.", "A Bader charge is not an oxidation state: in a salt it's usually smaller, and in an alloy it also counts how the atoms share the space.", "Our own script averages the atoms' charges, and gives any maximum of the density on a bond between two like atoms of a non-metal or metalloid to those atoms.", "The remaining notes are on the crystal's structure and ground state.", "The gap in r²SCAN+rVV10 is typically 20 to 30% too narrow, by our tests.", "r²SCAN+rVV10 can choose the wrong magnetic order, or give one to a crystal that really has none."], "values": {"mean_charges_e": {"Cs": 0.77, "Gd": 1.86, "Cu": 0.4, "Se": -1.24, "S": -1.18}, "charges_of_unlike_sites_e": {"Se1": -1.34, "Se2": -1.19}, "mean_basin_volumes_Å3": {"Cs": 33.5, "Gd": 17.6, "Cu": 14.2, "Se": 34.1, "S": 27.5}}, "structure": {"cell": {"a": 4.115, "b": 14.482, "c": 14.273}, "sites": [["Cs", "4c", 0, 0.0982, 0.25], ["Gd", "8f", 0, 0.3655, 0.0654], ["Cu", "4c", 0, 0.8352, 0.25], ["Se", "4a", 0, 0, 0], ["Se", "8f", 0, 0.2622, 0.6096], ["S", "4c", 0, 0.414, 0.25]], "relaxed_in": "r²SCAN+rVV10", "starting_structure": "a calculated one from the Open Quantum Materials Database"}, "ground_state": {"method": "r²SCAN+rVV10", "program": "our DFT code", "energy_above_hull_meV_per_atom": 0, "magnetic_order": "antiferromagnetic"}, "run_times": {"this_property": ["Our DFT code, r²SCAN+rVV10 single point with Bader charges (16 atoms, 96 k-points, spin-polarised): 1.8 min on 16 vCPUs (Intel Xeon)."]}}